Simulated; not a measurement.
{"formula": "Sr2Cu5Zn5", "space_group": "Pmmm", "property": "relaxed structure and formation energy", "method": {"name": "r²SCAN", "program": "dft", "known_error": "On alloys and other crystals with few anions or none in our tests, it missed measured formation enthalpies by 0.05 eV per atom and volumes by 1.5% on average. Its competing phases and elements may have used any of our builds. Put on one zero, their energies agreed within 0.13 meV per atom in nine of ten, but about one magnetic run in fifty ended in another state."}, "notes": ["A learned potential took the relaxation's first steps, and DFT finished it. No distortion of lower symmetry was looked for, except any that an order of spins or orbitals brings, so the crystal may be unstable against one.", "The hull is built from a list of measured and predicted phases of these elements, in the same method. Most of those were relaxed by a learned potential and then loosely by DFT, which in a few left the potential's cell as it was.", "In our tests the cohesive energies of 22 transition metals missed by 0.4 eV per atom on average, and a compound carries its elements' errors in proportion.", "The states at the Fermi level are averaged over about 0.1 eV.", "A label such as Sr1 counts that element's sites, in the structure's order.", "The formation energy is relative to fcc Sr (ferromagnetic in r²SCAN, unlike the real metal; the moments lower that metal by about 8 meV per Sr atom), fcc Cu and hcp Zn.", "Our list of phases has no other structure of this formula, so none was compared."], "structure": {"cell": {"a": 4.048, "b": 5.354, "c": 9.376}, "sites": [["Sr", "1a", 0, 0, 0], ["Sr", "1g", 0, 0.5, 0.5], ["Cu", "1d", 0.5, 0, 0.5], ["Cu", "4v", 0.5, 0.2469, 0.2515], ["Zn", "1f", 0.5, 0.5, 0], ["Zn", "2q", 0, 0, 0.3326], ["Zn", "2r", 0, 0.5, 0.1745]], "relaxed_in": "r²SCAN", "before_relaxation": {"source": "a calculated one from the Alexandria database", "space_group": "Pmmm", "cell": {"a": 4.12, "b": 5.396, "c": 9.497}, "sites": [["Sr", "1a", 0, 0, 0], ["Sr", "1g", 0, 0.5, 0.5], ["Cu", "1d", 0.5, 0, 0.5], ["Cu", "4v", 0.5, 0.2466, 0.2516], ["Zn", "1f", 0.5, 0.5, 0], ["Zn", "2q", 0, 0, 0.3323], ["Zn", "2r", 0, 0.5, 0.1758]]}}, "values": {"formation_energy_eV_per_atom": -0.157, "energy_above_hull_meV_per_atom": 28, "cohesive_energy_eV_per_atom": 2.69, "band_gap_eV": 0.0, "states_at_fermi_level_per_eV_per_atom": 0.39, "unenhanced_sommerfeld_coefficient_mJ_per_K2_per_mol_of_atoms": 0.93, "density_g_per_cm3": 6.7, "volume_Å3_per_atom": 16.93, "magnetic_order": "none", "dimensions_of_bonding": 3, "is_polar": false, "nearest_neighbours_Å": {"Cu–Zn": 2.53, "Zn–Zn": 2.6, "Sr–Zn": 3.05}, "neighbours": {"Sr1": "10 Zn (2 at 3.12, 4 at 3.14 and 4 at 3.36 Å), 8 Cu at 3.38 Å and 2 Sr at 4.05 Å", "Sr2": "6 Zn (2 at 3.05 and 4 at 3.10 Å) and 12 Cu (4 at 3.36 and 8 at 3.37 Å)", "Cu1": "4 Zn at 2.56 Å, 4 Cu at 2.68 Å and 4 Sr at 3.36 Å [icosahedron]", "Cu2": "5 Zn (2 at 2.53, 2 at 2.54 and 1 at 2.72 Å), 3 Cu (1 at 2.64, 1 at 2.68 and 1 at 2.71 Å) and 4 Sr (2 at 3.37 and 2 at 3.38 Å) [icosahedron]", "Zn1": "4 Zn at 2.60 Å, 4 Cu at 2.72 Å and 4 Sr at 3.36 Å [icosahedron]", "Zn2": "6 Cu (4 at 2.53 and 2 at 2.56 Å), 3 Zn (2 at 3.06 and 1 at 3.14 Å) and 3 Sr (2 at 3.10 and 1 at 3.12 Å)", "Zn3": "4 Cu at 2.54 Å, 4 Zn (2 at 2.60 and 2 at 3.06 Å) and 3 Sr (1 at 3.05 and 2 at 3.14 Å)"}, "lowest_mixture_of_other_formulas": [{"formula": "SrCu2Zn3", "space_group": "Cmcm", "share_of_atoms": 0.643, "formation_energy_eV_per_atom": -0.209, "structure_is_from": "Alexandria"}, {"formula": "SrCu2Zn", "space_group": "R-3m", "share_of_atoms": 0.191, "formation_energy_eV_per_atom": -0.161, "structure_is_from": "OQMD"}, {"formula": "SrCu9Zn4", "space_group": "I4/mcm", "share_of_atoms": 0.167, "formation_energy_eV_per_atom": -0.118, "structure_is_from": "Alexandria"}], "energy_above_that_mixture_meV_per_atom": 28}, "notes_on_the_results": {"notes": ["The relaxed crystal is itself among the listed phases, one from Alexandria.", "No lower state came from starting with parallel spins."]}, "run_times": {"relaxation_and_ground_state": ["The learned potential PET-MAD, first guess at the structure, which DFT may not use (12 atoms): 16 s on 4 vCPUs (AMD EPYC).", "r²SCAN single point, 5 runs (12 atoms): from 12 s (168 k-points, light settings) to 34 s (432 k-points) on 4 vCPUs (AMD EPYC), summing to 1.9 min.", "r²SCAN relaxation, 2 runs (12 atoms): 14 s (180 k-points, 5 steps) and 17 s (432 k-points, 4 steps) on 16 vCPUs (AMD EPYC).", "r²SCAN single point with band energies (12 atoms, 210 k-points, bands at 210 k-points): 12 s on 16 vCPUs (AMD EPYC).", "Together these used 20 vCPU-minutes."]}}